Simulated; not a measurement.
{"formula": "Bi2AlCrO6", "space_group": "R3", "property": "effective masses", "method": {"name": "r²SCAN+U without spin–orbit coupling or phonons, as the bare bands' conductivity masses, averaged over each edge's carriers at 300 K", "program": "The DFT code and BoltzTraP2 26.3.1"}, "notes": ["A carrier's mass is the harmonic mean over directions.", "The distance to the next band is the least at one k-point, among the states within 0.1 eV of the edge.", "Spin–orbit coupling on its heavy atoms can change the masses markedly.", "The moments are held in their order, which a real crystal may have lost at 300 K. Another order, even of nearly the same energy, can halve or double a heavy mass.", "These masses can depend strongly on the U, and with the same U two codes differed by a quarter in one of our tests. Real carriers in such a crystal may hop as small polarons, which are left out.", "The remaining notes are on the crystal's structure and ground state.", "In our tests on oxides, the gap in r²SCAN with a U missed measured ones by 0.5 eV on average, and was about as often too wide as too narrow.", "With spin–orbit coupling a gap in r²SCAN+U is usually too narrow, so it needn't be nearer the real one than the gap without.", "r²SCAN+U can choose the wrong magnetic order, or give one to a crystal that really has none."], "caution": "Some of these results are doubtful; see the notes after them.", "values": {"electron_mass_mₑ": 0.47, "electron_masses_by_direction_mₑ": {"in the ab plane": 0.49, "along c": 0.44}, "electron_density_of_states_mass_mₑ": 1.0, "effective_density_of_conduction_states_at_300_K_per_cm3": 2.5e+19, "distance_to_the_next_conduction_band_of_its_spin_eV": 0.55, "hole_mass_mₑ": 3.9, "hole_masses_by_direction_mₑ": {"in the ab plane": 2.7, "along c": 46}, "hole_density_of_states_mass_mₑ": 9.7, "effective_density_of_valence_states_at_300_K_per_cm3": 7.6e+20, "distance_to_the_next_valence_band_of_its_spin_eV": 0.01}, "structure": {"cell": {"a": 5.449, "c": 13.479}, "sites": [["Bi", "3a", 0, 0, 0], ["Bi", "3a", 0, 0, 0.4988], ["Al", "3a", 0, 0, 0.2235], ["Cr", "3a", 0, 0, 0.7219], ["O", "9b", 0.1171, 0.3399, 0.2932], ["O", "9b", 0.1217, 0.7676, 0.796]], "relaxed_in": "r²SCAN+U (U = 1 eV on Cr)", "starting_structure": "a calculated one from the Alexandria database"}, "ground_state": {"method": "r²SCAN+U", "program": "dft", "energy_above_hull_meV_per_atom": 39, "magnetic_order": "antiferromagnetic"}, "notes_on_the_results": {"notes": ["The magnetic cell is twice as large as the crystal's primitive cell. That folds the bands, so the next band can be the same one, brought from another wavevector."], "on_the_method": {"known_error": "We have no test on magnets or on bands as narrow as its holes', whose masses depend strongly on the functional and the U, and whose real carriers often hop as small polarons."}}, "run_times": {"this_property": ["r²SCAN+U single point with band energies, 6 runs (20 atoms, 196 k-points, spin-polarised): from 30 s (bands at 46 k-points) to 1.9 min (bands at 320 k-points) on 16 vCPUs (AMD EPYC), summing to 7.2 min.", "BoltzTraP2, band interpolation and Boltzmann transport (20 atoms, 8 bands, 780 irreducible k-points): 29 s on 4 vCPUs (Intel Xeon).", "Together these used 2.0 vCPU-hours."]}}